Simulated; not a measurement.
{"material": "Be(0001) on AlN(10−10) (wurtzite structure)", "family": "metal films on covalent crystals", "design": {"metal": "Be(0001)", "substrate": "AlN(10-10)"}, "interface": "Be(0001) on AlN(10−10) (wurtzite structure)", "metal_structure": "hcp", "model": "A clean film on a clean face, at 0 K. It is strained to a common cell with at least six of its atoms to a layer, and never to a smaller one or a multiple of that, even where the two lattices match, so it usually meets the face at many different sites. The work of adhesion is the work to part them, or twice the metal's surface energy if that is less. The contact angle follows from it by the Young–Dupré equation.", "method": "r²SCAN+rVV10 with PAW at 450 eV, in the DFT code. The learned potential PET-MAD searched for the face's reconstruction and the film's placing, and DFT relaxed the lowest that it found, with the ceramic's lower half held and the film's outer layers rigid. There is no dipole correction. Each material's crystal and surface energy, and an insulator's band edges, were calculated once beforehand, and aren't among this design's timed runs.", "check_against_measurements": {"summary": "This method failed its check. The work of adhesion was compared with published wetting, mostly read at second hand. Nearly all is of liquid drops, whose works were divided by 0.78, the median ratio of the liquids' measured tensions to the calculated surface energies. On 27 pairs, changes were 0.65 J/m² off, where 0.45 was allowed and predicting none gives 0.61, and the values were 0.7 J/m² too high on average, perhaps because the measured faces were oxidised. Changes of metal on one crystal were 0.44 off, against 0.70, and changes of crystal 0.92, against 0.36. The angle was not scored, and the height and the barrier are unchecked. Only six of the listed crystals were compared, and no film of Sb, Bi or a compound.", "properties": {}}, "caution": "Some of these results are doubtful; see the notes after them.", "work_of_adhesion_J_per_m2": 1.94, "work_to_part_J_per_m2": 1.94, "work_to_part_before_sides_relax_J_per_m2": 3.67, "work_to_part_by_PET_MAD_J_per_m2": 1.45, "given_back_as_sides_relax_J_per_m2": {"film": 1.18, "ceramic": 0.55}, "contact_angle_degrees": 92, "metal_surface_energy_J_per_m2": 1.99, "ceramic_surface_energy_mean_of_both_faces_J_per_m2": 2.61, "first_layer_above_highest_ceramic_atom_angstrom": 2.13, "first_layer_to_nearest_ceramic_atom": {"Be–Al": {"least_angstrom": 2.49, "mean_angstrom": 2.78, "film_atoms": 14, "film_atoms_near_the_least": 10, "near_means_within_angstrom": 0.35}, "Be–N": {"least_angstrom": 1.62, "mean_angstrom": 2.73, "film_atoms": 14, "film_atoms_near_the_least": 4, "near_means_within_angstrom": 0.35}}, "in_the_top_angstrom_of_a_cell_of_the_bare_face": "2 N and 2 Al", "area_angstrom2": 61.7, "film_principal_strains": [0.0222, -0.025], "angle_as_laid_between_film_shortest_in_plane_bond_and_face_shortest_repeat_degrees": 9.1, "k_mesh": [3, 3, 1], "electron_barrier_with_HSE06_edges_eV": 3.13, "ceramic_HSE06_gap_on_its_mesh_eV": 5.63, "barrier_range_over_the_middle_atoms_eV": 0.46, "barrier_definition": "The bulk's HSE06 conduction edge, lined up on the electrostatic potential at the slab's middle atoms, less the slab's r²SCAN+rVV10 Fermi level. The range is the span of those atoms' line-ups. That span is between single sites of a thin, relaxed slab, and isn't the mean's error. In 173 test designs the innermost atoms alone moved the mean by at most about 0.25 eV.", "bulk_HSE06_and_r2SCAN_edges_seconds_on_16_CPUs": 20, "structure_relaxed_by_PET_MAD": {"cell_angstrom": [[6.206, 4.973, 0.0], [-6.206, 4.973, 0.0], [0.0, 0.0, 27.741]], "elements": ["Al", "Al", "Al", "Al", "N", "N", "N", "N", "Al", "Al", "Al", "Al", "N", "N", "N", "N", "Al", "Al", "Al", "Al", "N", "N", "N", "N", "Al", "Al", "Al", "Al", "N", "N", "N", "N", "Al", "Al", "Al", "Al", "N", "N", "N", "N", "Al", "Al", "Al", "Al", "N", "N", "N", "N", "Al", "Al", "Al", "Al", "N", "N", "N", "N", "Al", "Al", "Al", "Al", "N", "N", "N", "N", "Be", "Be", "Be", "Be", "Be", "Be", "Be", "Be", "Be", "Be", "Be", "Be", "Be", "Be", "Be", "Be", "Be", "Be", "Be", "Be", "Be", "Be", "Be", "Be", "Be", "Be", "Be", "Be", "Be", "Be", "Be", "Be", "Be", "Be", "Be", "Be", "Be", "Be", "Be", "Be", "Be", "Be", "Be", "Be", "Be", "Be", "Be", "Be", "Be", "Be", "Be", "Be", "Be", "Be", "Be", "Be"], "positions_angstrom": [[3.103, 5.099, 5.695], [0.0, 5.099, 5.695], [0.0, 0.126, 5.695], [-3.103, 5.099, 5.695], [-3.103, 6.848, 5.5], [-0.0, 1.876, 5.5], [0.0, 6.848, 5.5], [3.103, 6.848, 5.5], [-1.551, 7.432, 6.265], [1.552, 2.459, 6.265], [1.552, 7.432, 6.265], [-1.551, 2.459, 6.265], [4.655, 4.358, 6.333], [1.552, 4.358, 6.333], [-4.654, 4.358, 6.333], [-1.551, 4.358, 6.333], [4.654, 4.988, 8.169], [1.552, 4.988, 8.169], [-4.654, 4.988, 8.169], [-1.551, 4.988, 8.169], [-1.552, 6.874, 8.143], [1.551, 1.901, 8.143], [1.551, 6.874, 8.143], [-1.552, 1.901, 8.143], [-3.103, 7.455, 9.022], [0.0, 2.483, 9.022], [0.0, 7.455, 9.022], [3.103, 7.455, 9.022], [3.103, 4.38, 9.022], [-0.0, 4.38, 9.022], [-0.0, 9.353, 9.022], [-3.103, 4.38, 9.022], [3.108, 4.981, 10.817], [-0.005, 4.981, 10.824], [-0.008, 9.95, 10.817], [-3.096, 4.976, 10.822], [-3.094, 6.874, 10.832], [-0.008, 1.904, 10.831], [0.0, 6.873, 10.834], [3.105, 6.874, 10.836], [-1.542, 7.463, 11.723], [1.552, 2.511, 11.681], [1.552, 7.455, 11.718], [-1.557, 2.497, 11.723], [4.652, 4.389, 11.727], [1.555, 4.404, 11.705], [-4.657, 4.372, 11.684], [-1.549, 4.392, 11.741], [4.623, 4.974, 13.526], [1.566, 4.975, 13.503], [-4.666, 4.977, 13.444], [-1.526, 4.964, 13.556], [-1.509, 6.856, 13.559], [1.547, 1.879, 13.462], [1.549, 6.879, 13.566], [-1.584, 1.901, 13.558], [3.092, 2.414, 14.348], [0.02, 2.457, 14.377], [0.007, 7.527, 14.466], [-3.118, 2.536, 14.454], [3.086, 4.281, 14.344], [0.047, 4.325, 14.357], [0.001, 9.417, 14.359], [-3.137, 4.417, 14.366], [-1.103, 8.555, 16.919], [1.132, 8.105, 16.872], [-2.501, 6.795, 16.821], [-0.286, 6.476, 16.851], [1.984, 6.081, 16.81], [4.246, 5.769, 16.89], [-3.518, 4.879, 15.934], [-1.551, 4.673, 16.966], [0.377, 4.455, 15.96], [-3.168, 9.162, 15.995], [-2.863, 2.84, 16.94], [-0.626, 2.534, 16.878], [-4.698, 6.844, 16.672], [-6.072, 5.116, 15.9], [-2.37, 8.066, 18.65], [-0.135, 7.734, 18.668], [-3.704, 6.314, 18.656], [-1.489, 5.972, 18.653], [0.732, 5.574, 18.61], [2.952, 5.218, 18.615], [-5.044, 4.555, 18.556], [-2.826, 4.183, 18.632], [-0.597, 3.798, 18.688], [1.604, 3.417, 18.498], [2.081, 7.338, 18.656], [-1.883, 2.008, 18.668], [-5.89, 6.642, 18.673], [-1.046, 9.849, 18.684], [-1.144, 8.548, 20.456], [1.073, 8.193, 20.456], [-2.474, 6.772, 20.456], [-0.257, 6.417, 20.456], [1.959, 6.062, 20.456], [4.176, 5.707, 20.456], [-3.804, 4.996, 20.456], [-1.587, 4.641, 20.456], [0.629, 4.286, 20.456], [-3.36, 8.904, 20.456], [-2.917, 2.865, 20.456], [-0.7, 2.51, 20.456], [-4.69, 7.128, 20.456], [-6.02, 5.352, 20.456], [-2.326, 8.075, 22.241], [-0.11, 7.72, 22.241], [-3.656, 6.299, 22.241], [-1.439, 5.944, 22.241], [0.777, 5.588, 22.241], [2.993, 5.233, 22.241], [-4.986, 4.523, 22.241], [-2.769, 4.168, 22.241], [-0.553, 3.812, 22.241], [1.664, 3.457, 22.241], [2.107, 7.364, 22.241], [-1.883, 2.037, 22.241], [-5.872, 6.654, 22.241], [-0.996, 9.851, 22.241]]}, "structure_relaxed_by_DFT": {"cell_angstrom": [[6.206, 4.973, 0.0], [-6.206, 4.973, 0.0], [0.0, 0.0, 27.741]], "elements": ["Al", "Al", "Al", "Al", "N", "N", "N", "N", "Al", "Al", "Al", "Al", "N", "N", "N", "N", "Al", "Al", "Al", "Al", "N", "N", "N", "N", "Al", "Al", "Al", "Al", "N", "N", "N", "N", "Al", "Al", "Al", "Al", "N", "N", "N", "N", "Al", "Al", "Al", "Al", "N", "N", "N", "N", "Al", "Al", "Al", "Al", "N", "N", "N", "N", "Al", "Al", "Al", "Al", "N", "N", "N", "N", "Be", "Be", "Be", "Be", "Be", "Be", "Be", "Be", "Be", "Be", "Be", "Be", "Be", "Be", "Be", "Be", "Be", "Be", "Be", "Be", "Be", "Be", "Be", "Be", "Be", "Be", "Be", "Be", "Be", "Be", "Be", "Be", "Be", "Be", "Be", "Be", "Be", "Be", "Be", "Be", "Be", "Be", "Be", "Be", "Be", "Be", "Be", "Be", "Be", "Be", "Be", "Be", "Be", "Be", "Be", "Be"], "positions_angstrom": [[3.103, 5.099, 5.695], [0.0, 5.099, 5.695], [0.0, 0.126, 5.695], [-3.103, 5.099, 5.695], [-3.103, 6.848, 5.5], [0.0, 1.876, 5.5], [0.0, 6.848, 5.5], [3.103, 6.848, 5.5], [-1.551, 7.432, 6.265], [1.552, 2.459, 6.265], [1.552, 7.432, 6.265], [-1.551, 2.459, 6.265], [4.655, 4.358, 6.333], [1.552, 4.358, 6.333], [-4.654, 4.358, 6.333], [-1.551, 4.358, 6.333], [4.654, 4.988, 8.169], [1.552, 4.988, 8.169], [-4.654, 4.988, 8.169], [-1.551, 4.988, 8.169], [-1.552, 6.874, 8.143], [1.551, 1.901, 8.143], [1.551, 6.874, 8.143], [-1.552, 1.901, 8.143], [-3.103, 7.455, 9.022], [0.0, 2.483, 9.022], [0.0, 7.455, 9.022], [3.103, 7.455, 9.022], [3.103, 4.38, 9.022], [0.0, 4.38, 9.022], [0.0, 9.353, 9.022], [-3.103, 4.38, 9.022], [3.109, 4.975, 10.814], [-0.003, 4.972, 10.825], [-0.007, 9.944, 10.818], [-3.093, 4.968, 10.821], [-3.094, 6.867, 10.83], [-0.007, 1.898, 10.831], [0.0, 6.866, 10.831], [3.106, 6.868, 10.832], [-1.544, 7.453, 11.727], [1.554, 2.497, 11.693], [1.552, 7.447, 11.72], [-1.557, 2.484, 11.73], [4.649, 4.381, 11.716], [1.559, 4.391, 11.695], [-4.654, 4.365, 11.671], [-1.548, 4.379, 11.731], [4.622, 4.956, 13.52], [1.576, 4.96, 13.494], [-4.658, 4.968, 13.436], [-1.527, 4.953, 13.546], [-1.512, 6.842, 13.536], [1.548, 1.869, 13.466], [1.555, 6.861, 13.546], [-1.583, 1.884, 13.549], [3.1, 2.387, 14.377], [0.015, 2.446, 14.388], [0.007, 7.502, 14.452], [-3.12, 2.532, 14.441], [3.085, 4.264, 14.352], [0.054, 4.316, 14.332], [0.007, 9.387, 14.314], [-3.136, 4.41, 14.346], [-1.12, 8.548, 16.924], [1.152, 8.12, 16.833], [-2.523, 6.782, 16.803], [-0.303, 6.513, 16.807], [2.001, 6.146, 16.744], [4.342, 5.81, 16.873], [-3.502, 4.834, 15.938], [-1.544, 4.694, 16.977], [0.284, 4.573, 15.916], [-3.058, 9.254, 15.985], [-2.814, 2.852, 16.896], [-0.558, 2.618, 16.883], [-4.733, 6.666, 16.693], [-6.07, 5.001, 15.846], [-2.387, 8.051, 18.61], [-0.128, 7.75, 18.64], [-3.706, 6.324, 18.632], [-1.496, 5.996, 18.634], [0.724, 5.604, 18.548], [2.94, 5.205, 18.517], [-5.072, 4.59, 18.46], [-2.84, 4.198, 18.578], [-0.616, 3.816, 18.687], [1.56, 3.398, 18.32], [2.094, 7.368, 18.62], [-1.896, 2.017, 18.631], [-5.936, 6.64, 18.644], [-1.081, 9.834, 18.681], [-1.148, 8.562, 20.416], [1.068, 8.207, 20.416], [-2.478, 6.786, 20.416], [-0.262, 6.431, 20.416], [1.954, 6.076, 20.416], [4.171, 5.721, 20.416], [-3.808, 5.01, 20.416], [-1.592, 4.655, 20.416], [0.625, 4.3, 20.416], [-3.365, 8.918, 20.416], [-2.922, 2.879, 20.416], [-0.705, 2.524, 20.416], [-4.695, 7.142, 20.416], [-6.024, 5.366, 20.416], [-2.33, 8.089, 22.201], [-0.114, 7.734, 22.201], [-3.66, 6.313, 22.201], [-1.444, 5.958, 22.201], [0.772, 5.602, 22.201], [2.989, 5.247, 22.201], [-4.99, 4.537, 22.201], [-2.774, 4.182, 22.201], [-0.557, 3.826, 22.201], [1.659, 3.471, 22.201], [2.102, 7.378, 22.201], [-1.887, 2.051, 22.201], [-5.877, 6.668, 22.201], [-1.001, 9.865, 22.201]]}, "notes_on_the_results": {"warnings": ["The first layer has been pulled out of shape. For 1 of its 14 Be, the nearest atom of the film's other layers is 2.86 Å away, against 2.19 Å as it was laid. Parting the film just behind that layer wasn't calculated."]}, "run_times": ["search of a film's placings with PET-MAD (120 atoms): 103 s on 16 vCPUs (Intel Xeon).", "r²SCAN+rVV10 relaxation of a slab, 5 runs (56 to 120 atoms): 59 to 351 s each on 16 vCPUs (Intel Xeon).", "r²SCAN+rVV10 levels of a slab (120 atoms): 43 s on 16 vCPUs (Intel Xeon)."]}